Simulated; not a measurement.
{"formula": "Pb2RuCl8", "space_group": "C2/m", "property": "band gap", "method": {"name": "HSE06, without phonons or spin–orbit coupling", "program": "dft", "known_error": "In our one test on a magnet of a 4d or 5d metal HSE06's gap was about 2 eV wider than the measured one, and in 44 magnetic insulators of 3d metals it missed by 0.7 eV on average."}, "notes": ["Whether the gap is direct is judged in the zone of the magnetic cell, which is twice as large as the crystal's primitive cell and folds its bands.", "Spin–orbit coupling, which is left out, may change this gap.", "The remaining notes are on the crystal's structure and ground state.", "The magnetic orders were compared without spin–orbit coupling, which is strong on Ru, and can change which is lowest.", "r²SCAN+rVV10 can choose the wrong magnetic order, or give one to a crystal that really has none."], "values": {"band_gap_eV": 1.81, "gap_type": "indirect", "least_direct_gap_eV": 1.9, "band_gap_with_spin_orbit_eV": null}, "structure": {"cell": {"a": 11.675, "b": 8.981, "c": 5.849, "beta": 102.67}, "sites": [["Pb", "4i", 0.3471, 0, 0.1289], ["Ru", "2a", 0, 0, 0], ["Cl", "4i", 0.1268, 0, 0.3543], ["Cl", "4i", 0.4077, 0, 0.6997], ["Cl", "8j", 0.1193, 0.1772, 0.8642]], "relaxed_in": "r²SCAN+rVV10", "starting_structure": "a calculated one from the Alexandria database"}, "ground_state": {"method": "r²SCAN+rVV10", "program": "dft", "energy_above_hull_meV_per_atom": 43, "band_gap_eV": 0.6, "band_gap_with_spin_orbit_eV": 0.58, "magnetic_order": "antiferromagnetic"}, "notes_on_the_results": {"notes": ["HSE06 with spin–orbit coupling isn't set up here for magnets. The change that the coupling makes in r²SCAN+rVV10 would leave a gap of 1.79 eV, but what it does to this partly filled shell there needn't hold in HSE06."]}, "run_times": {"this_property": ["HSE06 single point with band energies (22 atoms, 16 k-points, bands at 4 k-points, spin-polarised): 71 s on 32 vCPUs (Intel Xeon)."]}}